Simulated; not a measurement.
{"formula": "Fe3Co4Si", "space_group": "I4/mmm", "property": "surface energy and work function", "of": {"face": "(1 0 1)", "termination": "half a plane of Si, with Co at 0.47 Å beneath it as cut"}, "method": {"name": "r²SCAN on a slab", "program": "dft", "known_error": "In our r²SCAN tests on four faces of Fe and Ni, work functions were 0.25 to 1.0 eV too low, and Fe's mean surface energy matched measurement; other magnets' are untested."}, "notes": ["The slab was started in the crystal's magnetic order, and no other was tried at the face.", "The surface stress is rough: in our test on one face of a metal, it went from 0.8 to 1.9 N/m with the mesh and the thickness.", "The moments are sizes, for each element's outermost atoms, however deep those lie. Each is within a sphere whose radius is about 0.4 of its atom's shortest bond, so a change in that bond at the face changes the value by that alone.", "The cut leaves half of one plane on each side, and a face that ends in a whole plane can have very different values.", "The cut breaks 25.1 Fe–Co (2.43 to 2.46 Å), 20.9 Co–Co (2.80 to 2.82 Å), 16.8 Co–Si (2.44 Å), 12.6 Fe–Si (2.79 to 2.82 Å) and 8.4 Fe–Fe (2.83 Å) bonds per nm², for the two new faces together.", "The slab is bare and stoichiometric. A learned potential (PET-OMat) chose its cut and starting positions, from which r²SCAN relaxed it. A reconstruction may have been missed, and no other thickness was tried.", "The remaining notes are on the crystal's structure and ground state.", "r²SCAN puts the magnetic metals Cr, Fe and Co too low in energy beside many of their compounds, so one that has been made can seem unstable, most of all where that element is among its competing phases.", "r²SCAN can give a metal moments that are too large, or that the real one lacks, and can choose the wrong order."], "structure": {"cell": {"a": 3.995, "c": 11.263}, "sites": [["Fe", "2a", 0, 0, 0], ["Fe", "4e", 0, 0, 0.2525], ["Co", "8g", 0, 0.5, 0.1244], ["Si", "2b", 0, 0, 0.5]], "relaxed_in": "r²SCAN", "starting_structure": "a calculated one from the Alexandria database", "slab": {"atoms": 48, "thickness_A": 11.3, "surface_cell": {"a": 3.99, "b": 11.95, "gamma": 90.0}}}, "values": {"surface_energy_J_per_m2": 2.77, "work_function_eV": 4.44, "tensile_surface_stress_averaged_over_directions_N_per_m": 2.2, "outer_atoms_move_out_from_slab_middle_A": {"Si": -0.23}, "moment_within_spheres_of_topmost_atoms_μB": {"Co": {"least": 1.75, "greatest": 2.06}, "Fe": 3.17}, "their_moment_within_spheres_in_the_crystal_μB": {"Co": 1.76, "Fe": 3.13}}, "ground_state": {"method": "r²SCAN", "program": "dft", "energy_above_hull_meV_per_atom": 13, "magnetic_order": "ferromagnetic"}, "notes_on_the_results": {"notes": ["Another cut of this face gives 2.75 J/m², as the mean of its two sides.", "Another cut of this face gives 2.76 J/m², as the mean of its two sides."]}, "run_times": {"this_property": ["The learned potential PET-OMat, first guess at the structure, which DFT may not use (8 atoms): 12 s on 4 vCPUs (AMD EPYC).", "The learned potential PET-OMat, screening and relaxations of candidate slabs, 3 runs (at most 96 atoms): from 30 s (1 face) to 2.5 min (14 faces) on 16 vCPUs (AMD EPYC), summing to 3.5 min.", "r²SCAN relaxation in a fixed cell (48 atoms, 49 k-points, spin-polarised, cell with vacuum, 4 steps): 2.7 min on 16 vCPUs (AMD EPYC).", "r²SCAN single point, 2 runs (spin-polarised): 1.9 min (8 atoms, 3,300 k-points) and 4.2 min (48 atoms, 100 k-points, cell with vacuum) on 16 vCPUs (Intel Xeon).", "r²SCAN single point (8 atoms, 3,528 k-points, spin-polarised): 1.8 min on 4 vCPUs (AMD EPYC 9R45).", "r²SCAN relaxation in a fixed cell, 5 runs (spin-polarised, cell with vacuum): from 32 s (16 atoms, 100 k-points, 5 steps) to 7.2 min (48 atoms, 40 k-points, 5 steps) on 16 vCPUs, summing to 16 min.", "r²SCAN single point, 8 runs (spin-polarised): from 50 s (16 atoms, 196 k-points, cell with vacuum) to 8.7 min (48 atoms, 70 k-points, cell with vacuum) on 16 vCPUs (Intel Xeon), summing to 24 min.", "Together these used 14 vCPU-hours.", "These runs were for 6 cuts of its faces together."]}}